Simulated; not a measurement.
{"formula": "K3Cu2NpCl9", "space_group": "C2/m", "property": "magnetic ground state among collinear orders", "method": {"name": "r²SCAN+rVV10", "program": "dft", "known_error": "On compounds of Ce, Yb and the actinides in our tests, it told rightly whether a magnet has a net moment or is an antiferromagnet in 29 of 41, and gave moments to 30 of 43 that have no magnetic order."}, "notes": ["The moments are spins alone, and a site's is that within a sphere whose radius is about 0.4 of its atom's shortest bond.", "A label such as Cl2 counts that element's sites, in the structure's order.", "The values with spin–orbit coupling rest on a further run, with no atom moved and the spins started along c. All the others leave it out. A small change in an actinide's spin doesn't show that the coupling matters little.", "r²SCAN binds monovalent Cu in halides too weakly against divalent Cu and the metal, by 0.3 to 0.5 eV for each Cu atom in our tests against measurement. So it makes the real CuCl, CuBr and CuI unstable, and halides with less Cu too stable.", "A partly filled 5f shell has several states in r²SCAN, and a calculation can end in one that is up to 0.1 eV per atom above the lowest, with another gap and another ranking of the magnetic orders. An order of the 5f electrons can distort a crystal far more here than it really does: in our tests it strained a cubic one by 3.5%.", "The moments on neptunium are the spins alone, without the orbital moment, which opposes the spin and is usually as large or larger. The real moments on neptunium, and their order, may be quite different, or they may vanish.", "The fillings of the 5f orbitals in these states weren't compared, so some of the difference between them may not be a coupling of the spins.", "The ground state's band edges weren't searched for again with spin–orbit coupling, so its gap with that may be too wide. The ground state's two gaps alone don't show whether spin–orbit coupling has inverted the bands.", "Without a U, r²SCAN+rVV10 can turn an insulating oxide or halide with moments into a metal.", "r²SCAN+rVV10 can give a metal moments that are too large, or that the real one lacks, and can choose the wrong order."], "caution": "Some of these results are doubtful; see the notes after them.", "structure": {"cell": {"a": 12.428, "b": 6.945, "c": 9.027, "beta": 93.55}, "sites": [["K", "2a", 0, 0, 0], ["K", "4i", 0.3242, 0, 0.7187], ["Cu", "4i", 0.3399, 0, 0.1359], ["Np", "2c", 0, 0, 0.5], ["Cl", "2b", 0, 0.5, 0], ["Cl", "4e", 0.25, 0.25, 0], ["Cl", "4i", 0.1882, 0, 0.3708], ["Cl", "8j", 0.073, 0.2603, 0.6952]], "relaxed_in": "r²SCAN+rVV10", "starting_structure": "a calculated one from the Alexandria database"}, "values": {"magnetic_order": "antiferromagnetic", "kind_of_order_is_decided_in_this_method": true, "net_moment_μB_per_formula_unit": 0.0, "site_moments_μB": {"Cu": [0.23, -0.23], "Np": [3.36, -3.36], "Cl2": [0.04, -0.04]}, "with_spin_orbit": {"sizes_of_spin_moments_μB": {"Cu": 0.19, "Np": 3.16}}, "without_it_on_the_same_k_points": {"sizes_of_spin_moments_μB": {"Cu": 0.22, "Np": 3.35}}, "list_of_orders": [{"order": "the ground state's order (spins opposed in 2/3 of the Np–Np pairs at 7.08 Å and all at 8.88 Å)", "energy_meV_per_magnetic_atom": -147}, {"order": "spins opposed in 2/3 of the Np–Np pairs at 7.08 Å and none at 8.88 Å", "energy_meV_per_magnetic_atom": -145}, {"order": "spins opposed in none of the Np–Np pairs at 7.08 Å and all at 8.88 Å", "energy_meV_per_magnetic_atom": -143}, {"order": "parallel spins", "energy_meV_per_magnetic_atom": 0}]}, "ground_state": {"method": "r²SCAN+rVV10", "program": "dft", "energy_above_hull_meV_per_atom": 63}, "notes_on_the_results": {"notes": ["By their coarse meshes of k-points, the list's energies can be several meV off.", "The crystal's relaxation began in space group P-3m1 with 15 atoms in the primitive cell, and didn't keep that symmetry.", "Spins are parallel out to 6.95 Å, and opposed in all of the Np–Np pairs at 7.12 Å and in all at 9.03 Å. The pairs that Cl bridges at over 140° are Cu–Cl–Cu at 4.73 Å (180°) and 4.80 Å (180°), 1/3 opposed; and Cu–Cl–Np at 5.10 Å (174°) and 5.51 Å (159°), 2/3 opposed. With its spins parallel, the net moment is 3.00 μB per formula unit, which counts the spin outside the spheres too.", "This is the lowest state found from six collinear starts. The list's distances and energies, per Np, are from rougher runs with fewer k-points, on the structure relaxed from parallel spins. With the two compared states relaxed and with the full k-points, this state lies 162 meV per Np below parallel spins. The list leaves out further states, from −69 up.", "The ground state's Fermi level lies about 0.3 eV below a gap of about 1.0 eV, with 2 holes between them for every 30 atoms. r²SCAN puts the filled 5f levels of neptunium too high and the empty ones too low, which can close a gap."]}}